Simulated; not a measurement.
{"formula": "Sc3CuZn2", "space_group": "P4/mmm", "property": "Bader charges", "method": {"name": "r²SCAN, with Bader's analysis of the density", "program": "our DFT code", "known_error": "In our tests on over 100 crystals, our DFT code's and VASP's mean charges of an element differed by 0.01 e in the median, and by about 0.3 e at most, in perchlorates, where our DFT code's match a calculation with all the electrons."}, "notes": ["A Bader charge is not an oxidation state: in a salt it's usually smaller, and in an alloy it also counts how the atoms share the space.", "Our own script averages the atoms' charges, and gives any maximum of the density on a bond between two like atoms of a non-metal or metalloid to those atoms.", "Electrons between the atoms, as in an electride, count as an atom's unless the density has a maximum there."], "values": {"mean_charges_e": {"Sc": 1.47, "Cu": -1.58, "Zn": -1.41}, "mean_basin_volumes_Å3": {"Sc": 12.0, "Cu": 23.3, "Zn": 24.2}}, "structure": {"cell": {"a": 3.293, "c": 9.939}, "sites": [["Sc", "1a", 0, 0, 0], ["Sc", "2g", 0, 0, 0.3403], ["Cu", "1d", 0.5, 0.5, 0.5], ["Zn", "2h", 0.5, 0.5, 0.1681]], "relaxed_in": "r²SCAN", "starting_structure": "a calculated one from the Alexandria database"}, "ground_state": {"method": "r²SCAN", "program": "our DFT code", "energy_above_hull_meV_per_atom": 2, "magnetic_order": "none"}, "run_times": {"this_property": ["Our DFT code, r²SCAN single point with Bader charges (6 atoms, 864 k-points): 16 s on 4 vCPUs (AMD EPYC)."]}}